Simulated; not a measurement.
{"formula": "Cs2Hg3S4", "space_group": "Ibam", "property": "an insulator's gap by self-consistent GW, the same whatever the starting functional", "method": {"name": "QSGW, starting from the crystal as relaxed in r²SCAN+rVV10", "program": "VASP 6.6.1; our DFT code", "as_run": ["QSGW, by VASP on top of our DFT code's G₀W₀, on the structure that r²SCAN+rVV10 relaxed in our DFT code, without spin–orbit coupling or phonons. Starting from HSE06, the levels and orbitals are iterated in both G and the screening."], "by_quantity": ["band gap, least direct gap: QSGW"], "in_general": "Quasiparticle self-consistent GW iterates the levels and orbitals until they reproduce themselves, so it doesn't depend on the starting functional. Its screening lacks the attraction between electrons and holes and is too weak, so its gaps were 0.55 eV wider than measured ones on average over 154 crystals (Großmann and colleagues, 2025). Spin–orbit coupling and phonons, which both narrow gaps, are left out. Our DFT code calculates the first step and VASP the further cycles. Our own scripts extrapolate the first step in plane waves and k-points, add the cycles' change, corrected for their coarse mesh, and interpolate onto denser bands."}, "notes": ["QSGW, by VASP on top of our DFT code's G₀W₀, on the structure that r²SCAN+rVV10 relaxed in our DFT code, without spin–orbit coupling or phonons. Starting from HSE06, the levels and orbitals are iterated in both G and the screening."], "values": {"band_gap_by_QSGW_in_eV": 3.82, "least_direct_gap_by_QSGW_in_eV": 3.82}, "structure": {"cell": {"a": 6.252, "b": 11.627, "c": 14.379}, "sites": [["Cs", "8j", 0.2407, 0.3799, 0], ["Hg", "4a", 0, 0, 0.25], ["Hg", "8g", 0, 0.3431, 0.25], ["S", "16k", 0.2215, 0.1326, 0.1414]], "relaxed_in": "r²SCAN+rVV10", "starting_structure": "a measured one from the Crystallography Open Database"}, "notes_on_the_results": {"notes": ["Band gap by QSGW: 3.82 eV, direct, at Γ. Other k-points, in another valley or along a flat band, lie so near an edge in energy that whether the gap is direct is too close to tell. Taken at face value, the valence band is 0.02 eV lower at a point near k = (0.26, 0, 0.11) than at Γ. Here k is in the reciprocal axes of the conventional cell.", "Between the two edge states HSE06 gives a gap of 2.90 eV, one step of GW from it gives 3.52 and QSGW gives 3.82.", "Spin–orbit coupling changes r²SCAN's gap by under 0.02 eV, which isn't included."], "on_the_method": {"caveats": ["The numerical error is about ±0.09 eV, its largest part from the first step's extrapolations."], "uncertainty_of_the_calculation": {"band gap": "0.09 eV"}}}, "run_times": {"this_calculation": ["Our DFT code, G₀W₀@HSE06 quasiparticle energies with their ground state (18 atoms, 4 k-points, 1,289 bands, 100 eV screening cutoff): 2.4 min on 4 vCPUs (AMD EPYC).", "Our DFT code, G₀W₀@HSE06 quasiparticle energies with their ground state (18 atoms, 16 k-points, 1,289 bands, 100 eV screening cutoff): 43 s on 60 vCPUs (AMD EPYC).", "Our DFT code, G₀W₀@r²SCAN quasiparticle energies with their ground state, 2 runs (18 atoms, 1 k-point): 25 s (1,289 bands, 100 eV screening cutoff) and 72 s (1,379 bands, 105 eV screening cutoff) on 4 vCPUs (AMD EPYC).", "Our DFT code, G₀W₀@r²SCAN quasiparticle energies with their ground state (18 atoms, 1 k-point, 2,617 bands, 165 eV screening cutoff): 34 s on 16 vCPUs (AMD EPYC).", "Our DFT code, G₀W₀@r²SCAN quasiparticle energies with their ground state (18 atoms, 1 k-point, 5,078 bands, 260 eV screening cutoff): 55 s on 60 vCPUs (AMD EPYC).", "Our DFT code, r²SCAN+rVV10 single point with band energies (18 atoms, 24 k-points, bands at 3 k-points): 14 s on 4 vCPUs (AMD EPYC).", "Our DFT code, r²SCAN single point, 2 runs (18 atoms): 14 s (24 k-points) and 23 s (80 k-points) on 4 vCPUs (AMD EPYC).", "Our DFT code, r²SCAN single point with band energies, 2 runs (18 atoms, 24 k-points): 8 s (bands at 59 k-points) and 9 s (bands at 19 k-points) on 16 vCPUs (AMD EPYC).", "Our DFT code, r²SCAN single point with band energies (18 atoms, 24 k-points, bands at 1 k-point): 9 s on 4 vCPUs (AMD EPYC).", "Our DFT code, r²SCAN+SOC single point with band energies (18 atoms, 24 k-points, with a search for the band edges over many further k-points): 27 s on 16 vCPUs (Intel Xeon)."]}}